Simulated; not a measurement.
{"formula": "TiNbC", "space_group": "P3m1", "property": "a calculation that gave no result", "of": {"calculation": "magnetocrystalline anisotropy", "settings": {"functional": "r2SCAN", "self-consistent": false}}, "method": {"name": "magnetocrystalline anisotropy, for the crystal as relaxed in r²SCAN", "program": "dft"}, "caution": "The crystal's structure or ground state is in some doubt; see the notes after the results.", "structure": {"cell": {"a": 3.086, "c": 4.945}, "sites": [["Ti", "1a", 0, 0, 0], ["Nb", "1b", "1/3", "2/3", 0.4928], ["C", "1c", "2/3", "1/3", 0.2359]], "relaxed_in": "r²SCAN", "starting_structure": "a calculated one from the Alexandria database"}, "ground_state": {"method": "r²SCAN", "program": "dft", "energy_above_hull_meV_per_atom": 69, "magnetic_order": "ferromagnetic", "kind_of_order_is_decided_in_this_method": false}, "notes_on_the_results": {"notes": ["The anisotropy is not settled, since the spins' response to spin–orbit coupling could not be solved.", "The remaining notes are on the crystal's structure and ground state.", "The magnetic order is undecided, since a rougher run with opposed spins, which are slight within the atomic spheres, ended near or below parallel spins and wasn't followed up. DFT often gives a metal weak moments that the real one lacks, so this one's may not be real."]}, "run_times": {"this_calculation": ["r²SCAN single point with force-theorem magnetic anisotropy, stopped by an error (3 atoms, 1,125 k-points, spin-polarised): 13 s on 16 vCPUs (AMD EPYC)."]}}